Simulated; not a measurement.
{"material": "amorphous SiO₂/largely crystalline HfO₂ with an oxide layer of 75% Na and 25% In", "family": "dipole layers between amorphous silica and largely crystalline hafnia", "design": {"dopant": "In", "codopant": "Na", "share": 75}, "added_cations_1e14_per_cm2": {"In": 1.81, "Na": 5.44}, "method": "Learned potentials made this structure. NEP89 quenched the two films, and PET-MAD relaxed them, and then, with every mass set to 25 u, melted the middle of the stack at 5000 K, held it at 3200 K for 4.5 ps, cooled it to 1400 K in 9 ps and then to 100 K, and relaxed it. r²SCAN at 500 eV (PAW, Γ point, dipole correction) then relaxed it for up to 12 steps, towards 0.12 eV/Å. Atoms tagged 0 stayed where the potentials put them, and those tagged 2 moved as one body. The undoped stacks' and crystalline oxides' values were calculated beforehand in the DFT code, with the same PAW files. A threshold shift is the vacuum step of a blank, which is the same stack with a layer of HfO₂, less this stack's.", "check_against_measurements": "This method missed its check: for six elements, differences between mean shifts were 0.32 V off, where 0.25 was allowed and predicting no change gives 0.44. That supports a large change's direction, and not its size. The other quantities are unchecked. No measured shift was compared for In. No measured shift was compared for Na.", "limits": "There is no silicon channel, gate metal or fixed charge, and the layer was put at the interface by hand. The potentials have no explicit long-range electrostatics. PET-MAD's energies favour large dipoles more than r²SCAN's do, so it probably exaggerates differences between layers. The slab's free faces can set its gap. The melt's height is fixed by an assumed volume for each oxide, which the added thickness mostly repeats.", "note": "This is one small glass. Its step scatters from glass to glass by 0.6 to 1.2 V, depending on the layer, so only the mean of many is a prediction. A state's shares are as the DFT code divides it among the atoms, and another division would give other shares.", "zero_of_the_shifts": "The blank only adds HfO₂ to HfO₂, which should shift nothing, yet its vacuum step lies 0.26 ± 0.05 V from that of the stack with no layer, for an unknown cause. So the zero of these shifts is unsure by about that much, and those from the blank were mostly more negative than the measured ones.", "threshold_shift_of_all_cells_V": {"mean": -1.382, "standard_error": 0.087, "cells": 126, "mean_from_the_stack_with_no_layer": -1.115}, "r2SCAN": {"vacuum_step_hafnia_less_silica_eV": -0.019, "slab_gap_eV": 3.806, "highest_filled_state_shares": {"O": 0.95, "Si": 0.0, "Hf": 0.04, "Na": 0.0, "In": 0.0}, "lowest_empty_state_shares": {"O": 0.63, "Si": 0.21, "Hf": 0.05, "Na": 0.06, "In": 0.05}, "threshold_shift_V": -1.626, "largest_force_left_eV_per_angstrom": 0.084, "dopants": {"In": {"effective_coordination_number": 4.76, "oxygen_bond_angstrom": 2.134, "share_of_its_oxygens_on_Si": 0.27, "share_of_its_oxygens_on_Hf": 0.73}, "Na": {"effective_coordination_number": 4.79, "oxygen_bond_angstrom": 2.409, "share_of_its_oxygens_on_Si": 0.5, "share_of_its_oxygens_on_Hf": 0.72}}, "Si_O_Si_bridges": 43, "oxygens_on_one_Si": 10, "O_O_bonds": 0}, "structure_from_the_learned_potentials": {"cell_angstrom": [10.5, 10.5, 28.0], "elements": "O O O O O O Si Si Si O O O Si O Si Si Si Si O O O O O Si O O O Si O O Si O O O Si O O O Si O O Si O O O O O Si Si O Si O O O O O Si O O Si O Si O Si Si Si O O Si O O O O Hf Hf O Hf Hf O O Hf O O O Hf O O O O O O O Hf O Hf O O O O O Hf Hf O O O Hf Hf Hf O Hf O Hf O O O Hf O Hf O O O O O Hf O O O O O Hf O O Hf O Hf O O O Hf O O Hf Hf O O Na O In Na O Na Na O Na O O Na In", "tags": "11001100000011010001100001110101101101101100000100001011100001010101011112222112122221212122212121222122211211112112121221211112221211111111221211111111111111", "positions_angstrom": [[10.46, 5.202, 12.722], [3.566, 5.432, 10.716], [2.245, 6.961, 5.88], [9.739, 0.756, 5.094], [0.917, 1.417, 11.116], [7.135, 10.197, 10.026], [4.377, 3.445, 6.662], [8.325, 4.834, 6.442], [2.793, 5.748, 6.809], [3.972, 4.904, 6.029], [1.731, 2.239, 8.732], [9.006, 8.667, 5.421], [3.554, 9.39, 11.127], [4.19, 9.481, 12.6], [6.05, 4.673, 8.67], [7.832, 0.096, 11.474], [5.438, 9.182, 6.498], [8.047, 7.608, 6.218], [8.058, 1.578, 6.864], [2.934, 2.977, 11.044], [3.746, 7.949, 10.364], [2.16, 9.079, 7.631], [0.265, 2.458, 6.67], [9.608, 6.411, 8.453], [4.755, 3.789, 8.222], [6.998, 3.725, 9.571], [0.959, 6.525, 15.04], [0.515, 10.355, 11.014], [3.973, 8.956, 5.822], [2.546, 2.688, 15.421], [6.451, 1.424, 6.742], [7.397, 1.746, 11.532], [2.11, 6.792, 18.188], [10.213, 9.863, 7.301], [9.807, 4.838, 11.283], [0.383, 3.837, 10.503], [1.187, 9.284, 5.223], [5.603, 6.082, 9.339], [3.929, 4.137, 11.664], [9.506, 5.06, 7.555], [9.531, 5.969, 10.065], [7.056, 6.092, 15.723], [5.422, 9.258, 8.141], [1.712, 4.614, 7.28], [3.032, 2.526, 6.548], [6.487, 8.022, 6.092], [5.645, 2.652, 6.03], [4.043, 6.538, 9.601], [9.346, 2.083, 6.004], [3.34, 6.514, 8.121], [2.411, 8.58, 6.095], [6.914, 4.845, 7.289], [9.478, 10.355, 11.592], [8.411, 7.38, 7.827], [0.339, 9.605, 9.636], [2.613, 0.123, 14.463], [1.506, 2.687, 10.291], [0.404, 7.352, 8.224], [8.251, 6.157, 5.505], [1.647, 2.975, 7.302], [6.047, 0.08, 5.938], [3.823, 9.571, 14.224], [5.942, 1.275, 8.275], [7.07, 3.289, 11.11], [10.173, 9.781, 5.68], [5.742, 10.436, 9.209], [8.738, 3.546, 5.52], [4.425, 10.478, 10.23], [0.667, 8.96, 8.245], [5.53, 3.626, 11.678], [1.943, 9.635, 11.479], [5.183, 10.179, 14.894], [5.618, 4.773, 19.251], [2.094, 4.635, 21.374], [9.092, 4.629, 21.38], [0.343, 0.494, 21.082], [0.348, 7.218, 22.475], [7.325, 3.885, 18.343], [5.741, 9.856, 19.234], [7.346, 5.744, 21.095], [7.36, 0.479, 18.824], [7.346, 0.495, 21.089], [5.597, 6.075, 22.906], [0.327, 3.215, 20.891], [3.844, 1.966, 22.475], [5.825, 5.295, 15.02], [2.093, 0.826, 22.892], [3.48, 4.455, 13.164], [5.591, 3.263, 22.86], [9.132, 10.043, 19.223], [2.103, 8.518, 22.838], [3.862, 8.468, 20.887], [0.339, 1.967, 22.474], [10.062, 2.937, 14.979], [3.852, 7.221, 22.475], [7.219, 0.302, 16.857], [9.098, 8.516, 22.852], [8.428, 5.515, 14.96], [2.098, 6.079, 22.898], [2.086, 3.265, 22.841], [5.598, 9.88, 21.371], [0.371, 9.548, 18.231], [9.094, 0.82, 22.9], [3.847, 0.495, 21.08], [5.602, 8.517, 22.85], [4.133, 4.05, 15.157], [2.204, 0.959, 16.347], [5.597, 4.63, 21.383], [4.605, 7.239, 18.074], [5.613, 1.716, 16.523], [0.066, 0.351, 16.664], [10.242, 4.931, 14.991], [5.589, 0.82, 22.898], [0.144, 4.692, 17.177], [9.176, 4.706, 19.275], [7.342, 1.967, 22.482], [2.061, 9.82, 19.305], [9.093, 9.88, 21.373], [7.432, 2.964, 16.448], [9.101, 6.073, 22.904], [3.852, 3.216, 20.894], [4.618, 3.516, 17.12], [3.85, 5.742, 21.09], [9.0, 1.606, 16.064], [3.448, 8.05, 14.638], [5.34, 2.48, 14.702], [3.316, 5.548, 16.301], [9.085, 3.264, 22.858], [7.34, 3.213, 20.897], [2.096, 9.884, 21.367], [7.249, 5.622, 17.284], [0.344, 5.741, 21.089], [3.865, 5.397, 18.269], [8.385, 0.62, 14.547], [0.284, 3.118, 18.729], [1.597, 1.878, 18.124], [9.008, 2.19, 18.332], [3.997, 0.624, 17.243], [0.324, 6.088, 18.665], [1.927, 4.541, 19.242], [0.342, 8.466, 20.889], [7.35, 7.22, 22.482], [2.346, 7.323, 16.147], [7.352, 8.465, 20.892], [6.235, 2.103, 18.597], [3.804, 1.981, 19.094], [8.328, 4.152, 11.7], [7.16, 9.486, 14.686], [5.442, 1.068, 12.928], [7.055, 9.793, 12.588], [1.51, 2.097, 13.482], [2.073, 6.435, 12.948], [10.124, 7.743, 17.931], [6.786, 7.232, 18.928], [2.084, 9.211, 16.874], [7.065, 7.697, 15.593], [7.275, 3.636, 14.172], [3.862, 9.121, 18.507]]}, "structure_after_r2SCAN": {"cell_angstrom": [10.5, 10.5, 28.0], "elements": "O O O O O O Si Si Si O O O Si O Si Si Si Si O O O O O Si O O O Si O O Si O O O Si O O O Si O O Si O O O O O Si Si O Si O O O O O Si O O Si O Si O Si Si Si O O Si O O O O Hf Hf O Hf Hf O O Hf O O O Hf O O O O O O O Hf O Hf O O O O O Hf Hf O O O Hf Hf Hf O Hf O Hf O O O Hf O Hf O O O O O Hf O O O O O Hf O O Hf O Hf O O O Hf O O Hf Hf O O Na O In Na O Na Na O Na O O Na In", "tags": "11001100000011010001100001110101101101101100000100001011100001010101011112222112122221212122212121222122211211112112121221211112221211111111221211111111111111", "positions_angstrom": [[10.515, 5.305, 12.607], [3.554, 5.432, 10.6], [2.245, 6.961, 5.88], [9.739, 0.756, 5.094], [0.944, 1.419, 11.101], [7.152, 10.191, 9.982], [4.377, 3.445, 6.662], [8.325, 4.834, 6.442], [2.793, 5.748, 6.809], [3.972, 4.904, 6.029], [1.731, 2.239, 8.732], [9.006, 8.667, 5.421], [3.579, 9.433, 11.081], [4.277, 9.591, 12.503], [6.05, 4.673, 8.67], [7.852, 0.117, 11.429], [5.438, 9.182, 6.498], [8.047, 7.608, 6.218], [8.058, 1.578, 6.864], [2.919, 3.009, 11.046], [3.786, 7.973, 10.346], [2.16, 9.079, 7.631], [0.265, 2.458, 6.67], [9.608, 6.411, 8.453], [4.755, 3.789, 8.222], [7.042, 3.74, 9.526], [1.027, 6.764, 14.801], [0.539, 10.36, 11.013], [3.973, 8.956, 5.822], [2.625, 2.893, 15.237], [6.451, 1.424, 6.742], [7.4, 1.763, 11.434], [2.203, 7.058, 18.033], [10.213, 9.863, 7.301], [9.816, 4.859, 11.236], [0.362, 3.83, 10.449], [1.187, 9.284, 5.223], [5.63, 6.101, 9.312], [3.936, 4.188, 11.591], [9.506, 5.06, 7.555], [9.515, 5.984, 10.039], [7.134, 6.312, 15.542], [5.422, 9.258, 8.141], [1.712, 4.614, 7.28], [3.032, 2.526, 6.548], [6.487, 8.022, 6.092], [5.645, 2.652, 6.03], [4.076, 6.572, 9.57], [9.346, 2.083, 6.004], [3.34, 6.514, 8.121], [2.411, 8.58, 6.095], [6.914, 4.845, 7.289], [9.492, 10.368, 11.54], [8.411, 7.38, 7.827], [0.374, 9.623, 9.625], [2.703, 0.311, 14.272], [1.506, 2.697, 10.283], [0.404, 7.352, 8.224], [8.251, 6.157, 5.505], [1.647, 2.975, 7.302], [6.047, 0.08, 5.938], [3.911, 9.743, 14.116], [5.942, 1.275, 8.275], [7.088, 3.308, 11.064], [10.173, 9.781, 5.68], [5.751, 10.44, 9.198], [8.738, 3.546, 5.52], [4.406, 10.522, 10.153], [0.667, 8.96, 8.245], [5.531, 3.664, 11.576], [1.968, 9.622, 11.449], [5.257, 10.391, 14.771], [5.716, 5.008, 19.011], [2.194, 4.898, 21.114], [9.191, 4.892, 21.12], [0.442, 0.757, 20.822], [0.448, 7.482, 22.215], [7.416, 4.094, 18.137], [5.839, 10.081, 18.973], [7.446, 6.007, 20.835], [7.455, 0.696, 18.592], [7.446, 0.758, 20.829], [5.697, 6.338, 22.646], [0.427, 3.478, 20.631], [3.944, 2.229, 22.215], [5.89, 5.532, 14.843], [2.192, 1.089, 22.632], [3.503, 4.639, 13.05], [5.691, 3.526, 22.599], [9.232, 10.283, 18.97], [2.203, 8.782, 22.578], [3.962, 8.731, 20.626], [0.439, 2.23, 22.214], [10.156, 3.17, 14.78], [3.952, 7.484, 22.214], [7.309, 0.5, 16.624], [9.198, 8.779, 22.592], [8.496, 5.753, 14.753], [2.198, 6.342, 22.638], [2.186, 3.528, 22.581], [5.698, 10.143, 21.11], [0.461, 9.784, 17.999], [9.194, 1.084, 22.64], [3.947, 0.758, 20.82], [5.702, 8.78, 22.59], [4.205, 4.268, 15.011], [2.282, 1.17, 16.15], [5.697, 4.893, 21.122], [4.69, 7.46, 17.823], [5.69, 1.925, 16.31], [0.149, 0.58, 16.424], [10.311, 5.168, 14.848], [5.689, 1.083, 22.638], [0.248, 4.96, 16.95], [9.274, 4.964, 19.029], [7.442, 2.23, 22.222], [2.156, 10.072, 19.049], [9.193, 10.143, 21.113], [7.51, 3.175, 16.227], [9.201, 6.336, 22.644], [3.952, 3.479, 20.633], [4.704, 3.713, 16.929], [3.95, 6.006, 20.83], [9.086, 1.847, 15.836], [3.558, 8.226, 14.538], [5.411, 2.704, 14.501], [3.342, 5.748, 16.133], [9.185, 3.527, 22.598], [7.44, 3.476, 20.637], [2.196, 10.147, 21.106], [7.352, 5.817, 17.085], [0.444, 6.004, 20.829], [3.949, 5.636, 18.083], [8.43, 0.886, 14.315], [0.383, 3.372, 18.484], [1.668, 2.107, 17.906], [9.105, 2.437, 18.087], [4.068, 0.852, 17.038], [0.403, 6.346, 18.48], [2.018, 4.788, 18.99], [0.442, 8.729, 20.629], [7.45, 7.483, 22.221], [2.378, 7.526, 15.977], [7.452, 8.728, 20.632], [6.334, 2.312, 18.372], [3.887, 2.234, 18.848], [8.344, 4.169, 11.67], [7.252, 9.715, 14.628], [5.479, 1.203, 12.826], [7.075, 9.819, 12.533], [1.496, 2.312, 13.371], [2.128, 6.596, 12.782], [10.252, 7.969, 17.646], [6.882, 7.508, 18.63], [2.153, 9.438, 16.642], [7.154, 7.917, 15.496], [7.339, 3.881, 14.024], [3.953, 9.339, 18.275]]}, "run_times": ["melt and quench of 2 cells with the learned potential PET-MAD, 64 runs (158 atoms): 2,750 to 7,012 s each on 4 vCPUs (AMD EPYC, Intel Xeon).", "r²SCAN relaxation, 126 runs (158 atoms): 117 to 786 s each on 16 vCPUs (AMD EPYC, Intel Xeon).", "HSE06 single point, 4 runs (158 atoms): 365 to 646 s each on 16 vCPUs (AMD EPYC)."]}